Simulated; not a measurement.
{"formula": "Ba3Ir", "space_group": "Cmmm", "property": "electric field gradients and quadrupole couplings", "method": {"name": "r²SCAN+rVV10", "program": "our DFT code", "known_error": "In our tests on 74 crystals, 83 quadrupole couplings of various elements lay typically 10% from the measured ones, and within 25% four times in five, though small ones can be far off."}, "notes": ["The gradients are for atoms at rest. Vzz is the tensor's principal value of largest size. A coupling is the size of eQVzz/h, for the isotope's tabulated quadrupole moment Q (Stone, IAEA, INDC(NDS)-0833, 2021). A site's number counts its element's sites in the structure's order. The gradients are calculated with harder PAW data than usual, which can change the gradients at elements other than Ir by about a tenth.", "Spin–orbit coupling is left out, which can move the gradients at and beside Ir. In our tests it moved some heavy elements' by next to nothing, and Bi's in Bi₂Se₃ by over half.", "The gradient at Ir is less sure than the known error says. In our repeats of gradients over 0.3 × 10²¹ V/m² that passed our other checks, our DFT code's and VASP's sizes differed by over a quarter at 17 of 48 sites of Ni and 12 of 44 of Ir, against 4% of all others."], "caution": "Some of these results are doubtful; see the notes after them.", "values": {"sites": {"Ba1": {"Vzz_1e21_V_per_m2": -11.3, "asymmetry": 0.44, "isotope": "137Ba", "quadrupole_coupling_size_MHz": 64.6, "highest_NQR_line_MHz": 33.3}, "Ba2": {"Vzz_1e21_V_per_m2": 4.69, "asymmetry": 0.89, "isotope": "137Ba", "quadrupole_coupling_size_MHz": 26.7, "highest_NQR_line_MHz": 15.0}}}, "structure": {"cell": {"a": 6.234, "b": 14.037, "c": 4.455}, "sites": [["Ba", "2a", 0, 0, 0], ["Ba", "4j", 0, 0.3562, 0.5], ["Ir", "2b", 0.5, 0, 0]], "relaxed_in": "r²SCAN+rVV10", "starting_structure": "a calculated one from the Alexandria database"}, "ground_state": {"method": "r²SCAN+rVV10", "program": "our DFT code", "energy_above_hull_meV_per_atom": 78, "magnetic_order": "none"}, "notes_on_the_results": {"notes": ["By Löwdin's projections, Ir's d orbitals hold 8.35 electrons, and dxy + dx²−y² − (dxz + dyz)/2 − dz² is +0.03, with z along the axis of Vzz. These counts move charge from anions to cations, so they compare only between sites with like neighbours, and to about 0.03 electron. A positive imbalance makes Vzz more positive, but uneven p orbitals, which aren't counted, often outweigh it.", "At Ba1 and Ba2, a coarser mesh of k-points may change the gradient by up to a quarter, or by 0.04 × 10²¹ V/m² where it is small.", "Where the asymmetry is near 1, Vzz's sign and axis say little.", "The remaining notes are on the crystal's structure and ground state.", "Another structure of this formula, one from Alexandria in space group P6_3/mcm, lies 30 meV per atom below the crystal."]}, "run_times": {"this_property": ["Our DFT code, r²SCAN+rVV10 single point with electric field gradients, 2 runs (4 atoms, 800 eV cutoff): 50 s (1,944 k-points) and 1.7 min (4,992 k-points) on 16 vCPUs (Intel Xeon).", "Our DFT code, r²SCAN+rVV10 single point (4 atoms, 1,152 k-points): 15 s on 16 vCPUs (Intel Xeon).", "Together these used 45 vCPU-minutes."]}}